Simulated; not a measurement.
{"formula": "InS", "space_group": "R-3m", "property": "relaxed structure and formation energy", "method": {"name": "r²SCAN+rVV10", "program": "dft", "known_error": "On layered crystals in our tests, it missed measured formation enthalpies by 0.08 eV per atom and volumes by 1.9% on average. Its competing phases and elements may have used any of our builds. Put on one zero, their energies agreed within 0.13 meV per atom in nine of ten, but about one magnetic run in fifty ended in another state."}, "notes": ["A learned potential took the relaxation's first steps, and DFT finished it. No distortion of lower symmetry was looked for, except any that an order of spins or orbitals brings, so the crystal may be unstable against one.", "The hull is built from a list of measured and predicted phases of these elements, in the same method. Most of those were relaxed by a learned potential and then loosely by DFT, which in a few left the potential's cell as it was.", "The formation energy is relative to fcc In and orthorhombic S₈.", "The gap in r²SCAN+rVV10 is typically 20 to 30% too narrow, by our tests."], "structure": {"cell": {"a": 3.875, "c": 24.407}, "sites": [["In", "6c", 0, 0, 0.0572], ["S", "6c", 0, 0, 0.2284]], "relaxed_in": "r²SCAN+rVV10", "before_relaxation": {"source": "a guess, made by putting other elements into another crystal's structure, and relaxing or resizing it with learned potentials", "space_group": "R-3m", "cell": {"a": 3.887, "c": 24.916}, "sites": [["In", "6c", 0, 0, 0.0562], ["S", "6c", 0, 0, 0.2302]]}}, "values": {"formation_energy_eV_per_atom": -0.689, "energy_above_hull_meV_per_atom": 18, "cohesive_energy_eV_per_atom": 3.55, "band_gap_eV": 1.15, "gap_is_direct": true, "least_direct_gap_eV": 1.15, "density_g_per_cm3": 4.61, "volume_Å3_per_atom": 26.45, "magnetic_order": "none", "dimensions_of_bonding": 2, "is_polar": false, "nearest_neighbours_Å": {"In–S": 2.52}, "neighbours": {"In": "3 S at 2.52 Å and 1 In at 2.79 Å [InS₃, with angles of 100°]", "S": "3 In at 2.52 Å"}, "lowest_mixture_of_other_formulas": [{"formula": "In6S7", "space_group": "P2_1/m", "share_of_atoms": 0.65, "formation_energy_eV_per_atom": -0.719, "structure_is_from": "the Materials Project"}, {"formula": "In4S3", "space_group": "Pnnm", "share_of_atoms": 0.35, "formation_energy_eV_per_atom": -0.584, "structure_is_by_analogy": true}], "energy_above_that_mixture_meV_per_atom": -17}, "measured": ["Measured on InS (β, orthorhombic, Pnnm): band gap 2.07 eV (indirect).", "Measured on InS (orthorhombic, Pnnm): band gap 2.07 eV (4.2 K).", "Measured on InS (orthorhombic, Pnnm): density 5.2 g/cm³ (298 K).", "Measured on InS (Pnnm): density 5.18 g/cm³.", "Measured on InS (Pnnm): formation enthalpy -138.1 kJ/mol, or -0.7157 eV/atom (298.15 K).", "Measured on InS (Pnnm): formation enthalpy -138.1 kJ/mol (298.15 K).", "Measured on InS (Pnnm): smallest direct gap 2.45 eV (single crystal, 290 K, electroreflectance).", "Measured on InS (orthorhombic, Pnnm): smallest direct gap 2.58 eV (single crystal, 10 K, optical absorption).", "Measured on InS (Pnnm): volume 23.29 Å³/atom (diffraction)."], "notes_on_the_results": {"notes": ["Through its 3 S, In shares corners with 6 In (In–S–In 100°).", "The strongest bonds, judged by their lengths, form layers, and the shortest contact between those is S–S at 3.75 Å.", "The crystal lies 18 meV per atom above another structure of this formula, a measured one (COD 1540925) in space group Pnnm. That structure has a formation energy of −0.706 eV per atom and 23.7 Å³ per atom, and is listed with 8 atoms in its primitive cell. On its own mesh of k-points, that structure's gap is 1.6 eV in r²SCAN+rVV10.", "The relaxed crystal is itself among the listed phases, one built by analogy with a form of GaS.", "No moments survive from a start with parallel spins.", "The band gap is direct, at the zone-boundary point k = (0, 0, 1.5). Here k is in the reciprocal axes of the conventional cell."]}, "run_times": {"relaxation_and_ground_state": ["The learned potential PET-MAD, first guess at the structure, which DFT may not use (4 atoms): 11 s on 4 vCPUs (Intel Xeon).", "r²SCAN+rVV10 single point (4 atoms, 100 k-points, spin-polarised): 6 s on 4 vCPUs (AMD EPYC).", "r²SCAN+rVV10 relaxation, 2 runs (4 atoms): 6 s (432 k-points, 2 steps) and 8 s (100 k-points, 7 steps) on 4 vCPUs (AMD EPYC).", "r²SCAN+rVV10 single point with band energies, 2 runs (4 atoms, 100 k-points): 4 s (bands at 3 k-points) and 6 s (bands at 82 k-points) on 4 vCPUs (AMD EPYC).", "Together these used 2.7 vCPU-minutes."]}}